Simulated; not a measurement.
{"formula": "In4GaBi3", "space_group": "C2/m", "property": "optical response and colour of a metal", "method": {"name": "r²SCAN+rVV10", "program": "dft", "known_error": "In our tests on 21 metals, its reflectance near 633 nm missed the measured one by 4 percentage points in the median, but by 19 to 28 in copper, TiN and AuAl₂, and in an earlier test by 38 in VN."}, "notes": ["The spectrum is that of independent particles, without local fields or spin–orbit coupling. The free electrons' damping isn't calculated, but taken as 0.1 eV. The transitions between bands are smeared by 0.1 eV, and their lifetimes, which would smooth peaks and dips, are left out.", "A reflectance is a flat surface's at normal incidence, and the colour is that of its mirror reflection in daylight. They and ε are means over polarisations. The film is free-standing and has that mean ε, and the sunlight is AM1.5G. The sphere is far smaller than the wavelength, and a value for a range is a mean over photon energy.", "The lowest plasmon is taken as the first energy at which ε₁ rises through zero with an ε₂ under 2, or under 5 if that zero is sharp. The strongest peak of energy loss can lie far higher. Over 8 eV ε₁ often grazes zero, so the plasmon can be many eV wide, and another zero could have counted. Its energy hasn't been tested against measurement."], "caution": "The crystal's structure or ground state is in some doubt; see the notes after the results.", "values": {"unscreened_plasma_energy_of_free_electrons_eV": 6.61, "least_unscreened_plasma_energy_over_polarisations_eV": 5.22, "polarisation_of_plasmon_and_onset": "in the direction in which the crystal conducts best", "lowest_plasmon_eV": 12.25, "interband_onset_eV": null, "reflectance_percent": {"450 nm": 83, "550 nm": 83, "633 nm": 82, "650 nm": 82}, "permittivity_at_633_nm": {"ε1": -32, "ε2": 25}, "interband_ε2": {"0.5 eV": 166, "0.75 eV": 113, "1 eV": 79, "1.25 eV": 54, "1.5 eV": 39, "2 eV": 24, "3 eV": 7.3, "5 eV": 2.9}, "plasmonic_quality_−ε1/ε2_at_633_nm": 1.3, "colour_CIELAB": {"L*": 93, "a*": 0, "b*": 0, "C*": 0}, "sunlight_absorbed_by_an_opaque_piece_percent": 17, "daylight_through_a_10_nm_film_percent": 14, "width_of_hyperbolic_range_eV": 0.0, "absorption_of_a_small_sphere_in_water_um2_per_um3": {"400 to 700 nm": 6.6, "700 to 1350 nm": 1.6}, "mean_interband_ε2_from_800_to_2500_nm": 85}, "structure": {"cell": {"a": 23.795, "b": 5.884, "c": 3.198, "beta": 89.81}, "sites": [["In", "4i", 0.1021, 0, 0.4671], ["In", "4i", 0.2328, 0, 0.229], ["Ga", "2a", 0, 0, 0], ["Bi", "2d", 0, 0.5, 0.5], ["Bi", "4i", 0.3625, 0, 0.4999]], "relaxed_in": "r²SCAN+rVV10", "starting_structure": "a calculated one from the Alexandria database"}, "ground_state": {"method": "r²SCAN+rVV10", "program": "dft", "energy_above_hull_meV_per_atom": 91, "magnetic_order": "none"}, "notes_on_the_results": {"notes": ["The free electrons' plasma energy is 6.61 eV (7.6 nearly perpendicular to the ab plane, 6.8 along b and 5.2 at 3° from a). The plasmon is given for light polarised in the direction in which the crystal conducts best. With the transitions between bands, the lowest plasmon lies at 12.25 eV, where that polarisation's ε₁ rises through zero and ε₂, with the free electrons' part, is 0.33.", "For light polarised in the direction in which the crystal conducts best, the ε₂ of the transitions between bands is already over 1 at 0.3 eV, the lowest energy that is looked at, so no onset is given. A clear window, in which it stays under 1 just above the plasmon, is looked for only where the plasmon lies under 5 eV.", "At 633 nm, depending on the polarisation, the reflectance runs from 80 to 84%, a contrast of 4 points.", "The absorption of a small sphere of it in water has no strong, clear peak between 0.5 and 5 eV, but rises to 128 μm² per μm³ by 5 eV. The sphere's plasmon needs ε₁ near −3.5 and a small ε₂.", "The remaining notes are on the crystal's structure and ground state.", "The crystal's relaxation moved far from the starting structure."]}, "run_times": {"this_property": ["r²SCAN+rVV10 single point with independent-particle optics (8 atoms, 264 k-points, 132-point k-mesh for the optics, 121 bands, k·p interpolation between the k-points): 43 s on 16 vCPUs (AMD EPYC)."]}}